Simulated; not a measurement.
{"formula": "Ba2ZnAsP", "space_group": "Pmmn", "property": "effective masses", "method": {"name": "r²SCAN+rVV10 without spin–orbit coupling or phonons, as the bare bands' conductivity masses, averaged over each edge's carriers at 300 K", "program": "The DFT code and BoltzTraP2 26.3.1"}, "notes": ["A carrier's mass is the harmonic mean over directions.", "The distance to the next band is the least at one k-point, among the states within 0.1 eV of the edge.", "Coordinates of k are in the reciprocal axes of the conventional cell."], "caution": "Some of these results are doubtful; see the notes after them.", "structure": {"origin_choice": 2, "cell": {"a": 4.303, "b": 8.47, "c": 8.092}, "sites": [["Ba", "4e", 0.25, 0.0188, 0.2283], ["Zn", "2a", 0.25, 0.25, 0.5916], ["As", "2a", 0.25, 0.25, 0.8921], ["P", "2b", 0.25, 0.75, 0.5544]], "relaxed_in": "r²SCAN+rVV10", "starting_structure": "a calculated one from the Alexandria database"}, "values": {"electron_mass_mₑ": 0.45, "electron_masses_by_direction_mₑ": {"along a": 0.26, "along c": 0.68, "along b": 0.69}, "electron_density_of_states_mass_mₑ": 0.98, "effective_density_of_conduction_states_at_300_K_per_cm3": 2.4e+19, "conduction_bottom_at": "Γ", "distance_to_the_next_conduction_band_eV": 0.0, "hole_mass_mₑ": 0.38, "hole_masses_by_direction_mₑ": {"along a": 0.14, "along b": 1.4, "along c": 5.8}, "hole_density_of_states_mass_mₑ": 0.96, "effective_density_of_valence_states_at_300_K_per_cm3": 2.3e+19, "valence_top_at": "zone-boundary point k = (0, 0, 0.5)", "distance_to_the_next_valence_band_eV": 0.33}, "ground_state": {"method": "r²SCAN+rVV10", "program": "dft", "energy_above_hull_meV_per_atom": 33, "magnetic_order": "none"}, "notes_on_the_results": {"notes": ["HSE06 puts the conduction bottom at zone-boundary point k = (0.5, 0.5, 0.5), so the electrons' masses may differ from these.", "The gap of these bands, 0.29 eV, is well under HSE06's with spin–orbit coupling, 0.63, so a light band's mass is probably too light.", "The remaining notes are on the crystal's structure and ground state.", "In r²SCAN+rVV10, a gap as narrow as this crystal's is often half the real one, or less."], "on_the_method": {"known_error": "These bands' gap is far from HSE06's, which our tests don't cover, and a light band's mass can then be off by a factor of two or more."}}, "run_times": {"this_property": ["r²SCAN+rVV10 single point with band energies, 6 runs (10 atoms, 72 k-points): from 8 s (bands at 45 k-points) to 36 s (bands at 320 k-points) on 16 vCPUs, summing to 1.9 min.", "BoltzTraP2, band interpolation and Boltzmann transport (10 atoms, 4 bands, 716 irreducible k-points): 22 s on 4 vCPUs (AMD EPYC).", "Together these used 32 vCPU-minutes."]}}